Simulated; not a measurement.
{"formula": "BaTiOF4", "space_group": "Pbcm", "property": "spin–orbit splittings at the band edges", "method": {"name": "r²SCAN with spin–orbit coupling", "program": "dft", "known_error": "In our tests on 11 semiconductors with no atom heavier than tellurium, r²SCAN's split-off energies were typically 5% under the measured ones (in Carrier and Wei, arXiv:cond-mat/0403409), while its gaps are usually too narrow, and its spin splittings have had only one test against measurement (Sakano et al., arXiv:1205.3005)."}, "notes": ["The bands, and so the gap, were made self-consistent with spin–orbit coupling, with no atom moved.", "The crystal has an inversion, which with time reversal keeps every level twofold, so no band's spins are split.", "Coordinates of k are in the reciprocal axes of the conventional cell.", "The remaining notes are on the crystal's structure and ground state.", "In a wide-gap oxide of Ti, V, Nb, Ta, Mo or W, the gap in r²SCAN is typically 0 to 15% below the measured edge of absorption, by our tests."], "structure": {"cell": {"a": 5.152, "b": 13.741, "c": 5.532}, "sites": [["Ba", "4d", 0.2415, 0.0932, 0.25], ["Ti", "4d", 0.186, 0.8232, 0.25], ["O", "4c", 0.9533, 0.25, 0], ["F", "4d", 0.1023, 0.4134, 0.25], ["F", "4d", 0.4905, 0.2647, 0.25], ["F", "8e", 0.3188, 0.5816, 0.5126]], "relaxed_in": "r²SCAN", "starting_structure": "a measured one from the Crystallography Open Database"}, "values": {"r²SCAN_gap_without_the_coupling_eV": 3.93, "r²SCAN_gap_with_the_coupling_eV": 3.93, "valence_top_at": "near k = (0.17, 0, 0)", "conduction_bottom_at": "near k = (0.08, 0, 0)", "valence_spin_splitting_meV": 0, "valence_spin_splitting_coefficient_α_eV_Å": 0, "conduction_spin_splitting_meV": 0, "conduction_spin_splitting_coefficient_α_eV_Å": 0}, "ground_state": {"method": "r²SCAN", "program": "dft", "energy_above_hull_meV_per_atom": 0, "magnetic_order": "none"}, "notes_on_the_results": {"notes": ["Without the coupling, neither edge is a threefold level that lies clear of the other bands, so no split-off energy is given."]}, "run_times": {"this_property": ["r²SCAN+SOC single point with band energies (28 atoms, 24 k-points, with a search for the band edges over many further k-points): 19 s on 16 vCPUs (AMD EPYC)."]}}